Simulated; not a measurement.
{"formula": "Ti3SiC2", "space_group": "P6_3/mmc", "property": "a first look at the mean thermal expansion and, from orthorhombic up, each axis's", "method": {"name": "quasi-harmonic phonons in a learned potential, starting from the crystal as relaxed in r²SCAN", "program": "the learned potential PET-OMat", "settings": {"potential": "PET-OMat"}, "run_in": "PET-OMat", "by_quantity": ["bulk modulus: PET-OMat, Reuss's bound at 300 K, on a structure that the potential relaxed and DFT didn't", "Grüneisen parameter: PET-OMat, quasi-harmonic to first order, on a structure that the potential relaxed and DFT didn't, at 300 K", "heat capacity: PET-OMat, quasi-harmonic to first order, at constant pressure, on a structure that the potential relaxed and DFT didn't, at 300 K", "linear thermal expansion: PET-OMat, quasi-harmonic to first order, on a structure that the potential relaxed and DFT didn't, at 300 K; a mean over directions", "mean linear thermal expansion: PET-OMat, quasi-harmonic to first order, on a structure that the potential relaxed and DFT didn't; a mean over directions"], "in_general": "The potential, not DFT, relaxes the crystal, whose phonons are calculated with it pulled and pushed. Grüneisen's relation gives the expansion, at the volume of 0 K. A potential's phonons can change erratically with strain. Which axis expands most is often wrong. The potential gives the forces and stresses. Our own scripts relax the crystal and take its compliance and force constants by finite differences, phonopy interpolates those, and the scripts sum over the modes.", "caveats": ["This first-order formula was chosen here over the full quasi-harmonic one because it matched measured expansions better, and this crystal may have been among those compared."]}, "structure": {"cell": {"a": 3.067, "c": 17.68}, "sites": [["Ti", "2a", 0, 0, 0], ["Ti", "4f", "1/3", "2/3", 0.1349], ["Si", "2b", 0, 0, 0.25], ["C", "4f", "1/3", "2/3", 0.5725]], "relaxed_in": "r²SCAN", "starting_structure": "a measured one from the Crystallography Open Database"}, "values": {"mean_linear_thermal_expansion_at_300_K_by_a_learned_potential_in_10⁻⁶/K": 7.1, "mean_linear_thermal_expansion_from_300_to_1000_K_by_a_learned_potential_in_10⁻⁶/K": 8.4, "mean_Grüneisen_parameter_at_300_K_by_a_learned_potential": 1.48, "thermal_pressure_coefficient_at_300_K_by_a_learned_potential_in_MPa/K": 3.77, "Reuss_bulk_modulus_at_300_K_by_a_learned_potential_in_GPa": "175.7 (and 182.7 at 0 K without vibrations)", "heat_capacity_at_constant_pressure_at_300_K_by_a_learned_potential_in_J/(K·mol_of_atoms)": 18.9, "thermal_expansion_along_a_at_300_K_by_a_learned_potential_in_10⁻⁶/K": 8.6, "thermal_expansion_along_b_at_300_K_by_a_learned_potential_in_10⁻⁶/K": 8.6, "thermal_expansion_along_c_at_300_K_by_a_learned_potential_in_10⁻⁶/K": 4.0}, "notes_on_the_results": {"notes": ["Thermal expansion, quasi-harmonic to first order, in the learned potential PET-OMat, which learned PBE. The potential itself relaxed the crystal, to 12.11 Å³ per atom, and every value here is for that structure, which DFT didn't relax. The phonons are on a dense mesh, with the crystal pulled and pushed a little. The axes are those of its cell in P6_3/mmc, with a = 3.08 and c = 17.72 Å. The values along them are very unsure: the length of our pulls alone can part two equivalent directions by 10 × 10⁻⁶/K, as it did when hcp Zr was treated as orthorhombic. It leaves out electrons, spins, defects, melting and other changes of phase, and any anharmonicity beyond the modes' shift with strain.", "At 300 K the mean linear coefficient is 7.1 × 10⁻⁶/K: 8.6 across c and 4.0 along c. The mean coefficient is 2.4 at 100 K, 5.5 at 200 K, 7.8 at 400 K, 8.3 at 500 K, 8.7 at 700 K, 8.9 at 1000 K and 9.0 at 1300 K, and averages 8.4 from 300 to 1000 K. The modes and the stiffness are kept as at 0 K, so a real crystal's coefficient usually rises further when hot.", "At 300 K the coefficient is the mean Grüneisen parameter, 1.48, times the heat capacity, 2.55 J/(K cm³), over three times the bulk modulus, 177.9 GPa by Reuss's bound, all at the volume that zero-point motion gives at 0 K. The first two multiply to the thermal pressure coefficient, by which the pressure rises at fixed volume: 3.77 MPa/K.", "The lowest third of the modes, at 203 cm⁻¹ on average and with 62% of their kinetic energy on Ti, have a Grüneisen parameter of 1.55, and add 3.0 × 10⁻⁶/K to the mean coefficient. For the middle third (327 cm⁻¹, 83% on Ti) those are 1.57 and 2.7, and for the highest (611 cm⁻¹, 94% on C) 1.20 and 1.3.", "If the cell were held, the thermal pressure would grow by 4.02 across c and 3.16 along c, in MPa/K. The compliances that turn that into strain, at the volume of 0 K, are S₁₁ + S₁₂ = 2.71, S₁₃ = −0.72 and S₃₃ = 3.08 per TPa.", "Zero-point motion changes the static crystal's volume by +0.71%, and warming to 300 K by a further +0.34%. That takes the bulk modulus from the static crystal's 182.7 GPa to 175.7. The heat capacity at 300 K is 18.7 J/(K·mol of atoms) at constant volume, and 18.9 at constant pressure."], "on_the_method": {"caveats": ["The phonons are on a dense mesh, with the crystal pulled and pushed a little. The axes are those of its cell in P6_3/mmc, with a = 3.08 and c = 17.72 Å. The values along them are very unsure: the length of our pulls alone can part two equivalent directions by 10 × 10⁻⁶/K, as it did when hcp Zr was treated as orthorhombic. It leaves out electrons, spins, defects, melting and other changes of phase, and any anharmonicity beyond the modes' shift with strain."]}}, "run_times": {"this_calculation": ["The learned potential PET-OMat, relaxation (12 atoms): 16 s on 4 vCPUs (Intel Xeon).", "The learned potential PET-OMat, relaxation, and quasi-harmonic phonons in supercells (12-atom unit cell): 2.8 min on 4 vCPUs (Intel Xeon).", "Together these used 12 vCPU-minutes."]}}